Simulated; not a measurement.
{"formula": "Rb2MgZr2Se6", "space_group": "C2/m", "property": "orbital make-up of the electronic states", "method": {"name": "r²SCAN+rVV10, with Löwdin's projections of the states", "program": "our DFT code", "known_error": "In our tests on 61 crystals, our DFT code and VASP agreed within 0.05 eV on a centre and 1 point on a share nine times in ten, but another choice of orbitals often changes a share by 10 to 60% of itself, and typically moves a centre by 0.1 eV, or by 0.3 for an early metal's d and 0.7 for a metal's p."}, "notes": ["Our DFT code projects the states on free atoms' orbitals, made orthogonal by Löwdin's method, and our own script averages over energy, so counts and shares are approximate.", "A shell's centre is the mean energy of the middle 80% of its filled states, over all its element's atoms, and its marks are the means around their 10% and 90% points. Its count includes its share of the bonds, so a formally empty shell has one too.", "Energies are from the valence-band top, and states are counted down to −17 eV. A shell may have gaps between its marks, so its centre is a mean and needn't be a level. Weight in a distant band can pull a mark far out, and the centre too.", "The shares of the highest filled and the lowest empty state are means over any states that are degenerate with them. Those within 0.3 eV can differ, since a flatter band nearby can outweigh that state.", "The rest of the states lies in shells that aren't named, such as most elements' outer s, or in no orbital, as between the atoms. Most metals' empty p shells aren't projected on, so their neighbours' counts and shares take in part of that weight.", "These states are calculated without spin–orbit coupling, which would split Rb 4p and Se 4p.", "The remaining notes are on the crystal's structure and ground state.", "The gap in r²SCAN+rVV10 is typically 20 to 30% too narrow, by our tests."], "values": {"filled_shells": {"Rb 4p": {"electrons_per_atom": 6.0, "centre_eV": -10.94, "lower_mark_eV": -11.4, "upper_mark_eV": -10.8}, "Zr 4d": {"electrons_per_atom": 2.6, "centre_eV": null, "lower_mark_eV": null, "upper_mark_eV": -1.4}, "Se 4p": {"electrons_per_atom": 4.9, "centre_eV": -2.07, "lower_mark_eV": -3.5, "upper_mark_eV": -0.7}}, "shares_within_0.3_eV_of_the_valence_band_top_percent": {"Se 4p": 95, "Zr 4d": 3, "the rest": 2}, "shares_within_0.3_eV_of_the_conduction_band_bottom_percent": {"Zr 4d": 73, "Se 4p": 15, "the rest": 12}, "shares_of_the_highest_filled_state_percent": {"Se 4p": 99, "the rest": 1}, "shares_of_the_lowest_empty_state_percent": {"Zr 4d": 73, "Se 4p": 14, "the rest": 13}}, "structure": {"cell": {"a": 6.765, "b": 11.709, "c": 8.36, "beta": 105.35}, "sites": [["Rb", "4g", 0, 0.1649, 0], ["Mg", "2c", 0, 0, 0.5], ["Zr", "4h", 0, 0.3331, 0.5], ["Se", "4i", 0.2807, 0, 0.311], ["Se", "8j", 0.2316, 0.1686, 0.6879]], "relaxed_in": "r²SCAN+rVV10", "starting_structure": "a calculated one from the Alexandria database"}, "ground_state": {"method": "r²SCAN+rVV10", "program": "our DFT code", "energy_above_hull_meV_per_atom": 0, "magnetic_order": "none"}, "notes_on_the_results": {"notes": ["Part of Zr 4d lies far down, among the s bands, which pull its lower mark down to −8.9 eV, and can pull its centre too, which comes out at −2.91 eV, so neither is given as a value.", "The highest energy at which Rb 4p holds most of the states is −10.65 eV, and the next band begins 6.35 eV above that."]}, "run_times": {"this_property": ["Our DFT code, r²SCAN+rVV10 single point with density of states (11 atoms, 75 k-points, 700-point k-mesh for the density of states): 40 s on 16 vCPUs (Intel Xeon)."]}}